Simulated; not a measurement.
{"formula": "Ba2YTaS6", "space_group": "Fm-3m", "property": "refractive index and optical absorption", "method": {"name": "r²SCAN+rVV10 by independent particles, moved to HSE06's gap, without excitons, local fields, phonons or spin–orbit coupling", "program": "dft", "known_error": "In our tests on 54 crystals with direct gaps over 1.2 eV, it missed the refractive index measured below the gap by 3% on average, while Abbe numbers were about a quarter too high, and absorption near the edge was often only half the measured."}, "notes": ["The onsets share the error of HSE06's gap. In our tests on 150 semiconductors to which it gave 1 to 4 eV, HSE06 missed the measured gap by 0.3 eV on average, and was up to about 1 eV too narrow in ionic ones."], "caution": "Some of these results are doubtful; see the notes after them.", "structure": {"cell": {"a": 10.07}, "sites": [["Ba", "8c", 0.25, 0.25, 0.25], ["Y", "4a", 0, 0, 0], ["Ta", "4b", 0.5, 0.5, 0.5], ["S", "24e", 0.2604, 0, 0]], "relaxed_in": "r²SCAN+rVV10", "starting_structure": "a calculated one from the Open Quantum Materials Database"}, "values": {"refractive_index_at_long_wavelengths": 2.82, "electronic_permittivity": 7.96, "refractive_index_at_589_nm": 3.67, "abbe_number": null, "onset_of_direct_absorption_at_1_per_μm_eV": 1.71, "onset_above_band_gap_eV": 0.44, "onset_of_direct_absorption_at_10_per_μm_eV": 2.0, "direct_absorption_at_589_nm_per_μm": 16, "efficiency_of_an_ideal_solar_cell_0.5_μm_thick_by_direct_absorption_percent": 21.0}, "ground_state": {"method": "r²SCAN+rVV10", "program": "dft", "energy_above_hull_meV_per_atom": 76, "magnetic_order": "none"}, "notes_on_the_results": {"notes": ["Every transition is moved up by 0.46 eV, which makes the least direct gap 1.27 eV, as in HSE06. That is also its band gap.", "The transition across r²SCAN+rVV10's least direct gap, at Γ, is forbidden or nearly so: its Kane energy 2|p|²/m is under 0.01 eV. The first transition at that point whose mean Kane energy is 1 eV or more lies 0.44 eV higher.", "Direct absorption that is under 1 per μm, but can still matter in a thick piece, begins at the least direct gap of 1.27 eV.", "Up to 8 eV, the mean ε₂, smoothed by 0.1 eV, has peaks of 11 at 3.2 eV, 8.3 at 4.8 eV and 6.5 at 7.5 eV.", "Light of 589 nm lies above the direct gap, so the index there is the real part of a complex one, which we haven't tested and which can change fast with the wavelength. The index doesn't rise from 656 nm to 486, where it is 3.54 and 3.25, so it has no Abbe number.", "Sunlight (AM1.5G) offers 36.8 mA/cm² above the band gap of 1.27 eV, of which a film 500 nm thick on a mirror, with no reflection at its front, absorbs 23.8. With only the radiative loss of a perfect absorber with that gap, a film's efficiency would be 21.0%.", "Spin–orbit coupling, which is left out, narrows the least direct gap by 0.08 eV, and may move the onsets by as much.", "The remaining notes are on the crystal's structure and ground state.", "At its size, the gap in r²SCAN+rVV10 is typically 20 to 40% too narrow, by our tests, and can be under half the real one."]}, "run_times": {"this_property": ["HSE06 single point, 2 runs (10 atoms, 4×4×4 k-mesh): 11 to 13 s each on 16 vCPUs (AMD EPYC).", "r²SCAN+rVV10 single point with independent-particle optics (10 atoms, 5×5×5 k-mesh, 107 bands, k·p interpolation between the k-points): 41 s on 4 vCPUs (AMD EPYC).", "r²SCAN+rVV10 single point with independent-particle optics (10 atoms, 5×5×5 k-mesh, 1 k-point for the optics, 36 empty bands): 19 s on 4 vCPUs (AMD EPYC).", "Together these used 10 vCPU-minutes."]}}